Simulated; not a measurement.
{"formula": "NaTl3Be2Cl8", "space_group": "P-3m1", "property": "spin–orbit splittings at the band edges", "method": {"name": "r²SCAN with spin–orbit coupling", "program": "dft", "known_error": "In our tests on 11 semiconductors with no atom heavier than tellurium, r²SCAN's split-off energies were typically 5% under the measured ones (in Carrier and Wei, arXiv:cond-mat/0403409), while its gaps are usually too narrow, and its spin splittings have had only one test against measurement (Sakano et al., arXiv:1205.3005)."}, "notes": ["The bands, and so the gap, were made self-consistent with spin–orbit coupling, with no atom moved.", "The crystal has an inversion, which with time reversal keeps every level twofold, so no band's spins are split.", "The remaining notes are on the crystal's structure and ground state.", "Without spin–orbit coupling, the gap in r²SCAN+rVV10 of a halide of Tl or Pb is typically about 10% too narrow.", "With spin–orbit coupling a gap in r²SCAN+rVV10 is usually too narrow, so it needn't be nearer the real one than the gap without."], "structure": {"cell": {"a": 6.802, "c": 8.699}, "sites": [["Na", "1a", 0, 0, 0], ["Tl", "1b", 0, 0, 0.5], ["Tl", "2d", "1/3", "2/3", 0.1406], ["Be", "2d", "1/3", "2/3", 0.7119], ["Cl", "2d", "1/3", "2/3", 0.4849], ["Cl", "6i", 0.1733, 0.8267, 0.8001]], "relaxed_in": "r²SCAN+rVV10", "starting_structure": "a calculated one, made by putting other elements into a structure from the Materials Project or the Crystallography Open Database and relaxing it with the learned potential PET-OMat"}, "values": {"r²SCAN_gap_without_the_coupling_eV": 4.76, "r²SCAN_gap_with_the_coupling_eV": 4.42, "valence_top_at": "L", "conduction_bottom_at": "L", "valence_spin_splitting_meV": 0, "valence_spin_splitting_coefficient_α_eV_Å": 0, "conduction_spin_splitting_meV": 0, "conduction_spin_splitting_coefficient_α_eV_Å": 0}, "ground_state": {"method": "r²SCAN+rVV10", "program": "dft", "energy_above_hull_meV_per_atom": 21, "magnetic_order": "none"}, "notes_on_the_results": {"notes": ["Without the coupling, neither edge is a threefold level that lies clear of the other bands, so no split-off energy is given."]}, "run_times": {"this_property": ["r²SCAN single point, 2 runs (14 atoms): 9 s (36 k-points) and 20 s (144 k-points) on 4 vCPUs (Intel Xeon).", "r²SCAN single point with band energies, 2 runs (14 atoms, 36 k-points): 11 s (bands at 5 k-points) and 18 s (bands at 24 k-points) on 4 vCPUs (Intel Xeon).", "r²SCAN+SOC single point with band energies (14 atoms, 36 k-points, with a search for the band edges over many further k-points): 6 s on 16 vCPUs (AMD EPYC).", "Together these used 5.5 vCPU-minutes."]}}